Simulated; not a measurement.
{"property": "capture of carriers at a defect's level", "host": "α-Al₂O₃", "formula": "Al2O3", "space_group": "R-3c", "defect": "C on a site of O next to Ca on a site of Al", "symbol": "C_O–Ca_Al", "level": "(0/-1)", "method": "Every value is calculated by DFT, and not measured, in our plane-wave PAW DFT code. Each is under its method's name: the screened hybrid HSE06; DD-r²SCAN, which is r²SCAN with a share of 1/ε∞ = 0.322 of unscreened exact exchange; the middle-range hybrid HISS; or plain r²SCAN, whose gap is too narrow. The cell has 190 sites, on r²SCAN's lattice, with one mean-value k-point and smooth cutoffs centred on 510 eV (HSE06 and HISS) and 540 eV (DD-r²SCAN and r²SCAN). Each charge's start came from a search of many sites, shapes and spins in r²SCAN and HSE06, on an earlier build. HSE06 relaxed those starts. To find two states that a downhill path joins, one charge's structure is then given the other charge and relaxed. Each method relaxed both states at those spins, and followed each along the line through the minima, with closed shells kept unpolarised. Lower electronic states were searched for at both minima's structures, and not at the other points. The points take a looser SCF tolerance than the default, which moved a test's energy by under 0.2 meV. Where the carrier leaves its orbital on the defect, the difference of the two curves is extended as a straight line. Levels have Kumagai and Oba's correction (Phys. Rev. B 89, 195205), and count from that method's own band edges. The ions beyond the cell are added, as a second vibration that a point charge displaces, to the relaxation energies, Huang–Rhys factors, light, barriers and cross-sections. Cross-sections follow Alkauskas, Yan and Van de Walle (Phys. Rev. B 90, 075202), on each method's anharmonic curves. All take HSE06's electron–phonon coupling with the bands within 26 meV of the edge, uncorrected for the cell's charge, and a point charge's Sommerfeld factor at HSE06's harmonic mean mass. That analysis is by our own code. There is no spin–orbit coupling, dispersion term, vibrational entropy or narrowing of the gap by vibrations.", "lab_check": {"result": "This kind missed most of the marks that were set before it was compared with measurements. Only its levels passed. The figures are HSE06's, mostly for Si, Ge and GaN, and no gate oxide or silicon nitride was checked.", "levels": "Passed in HSE06 and DD-r²SCAN, and missed in the other two. 55 of 57 were found, and missed by 0.13 eV on average (10% of the gap), and by up to 0.67. DD-r²SCAN's missed by 0.13, HISS's by 0.18 and r²SCAN's by 0.28. Differences within a host missed by 0.14 eV, which is 90% of their mean size, though those over 0.2 eV had the right sign in 93% of pairs. The only three in oxides (Ga₂O₃ and ZnO) were all about 0.4 eV too shallow (34 to 71% of their depth). HSE06's gaps of GaN and AlN are 8% too narrow, and the other hybrids' 5 to 16% too wide. Oxides' gaps may be further off.", "relaxation_energies": "Missed. 20 were too large by 0.17 eV on average (53% of the measured mean), as an offset and not a factor, and the other hybrids' were larger still. In GaN about 0.07 eV of that comes from how the measured ones are defined. Changes within a host were good to 28%, and those over 0.1 eV had the right sign in 96% of pairs. Ten phonon energies were 37% too low, largely as they leave out the ions beyond the cell.", "light": "Missed. All 16 energies were too low, by 0.45 eV on average (17%; DD-r²SCAN's missed by 12% and HISS's by 11%) and by up to 1.3 in ZnO, though changes over 0.2 eV within a host all had the right sign. Ten widths in GaN were within 11% on average, but their order was unreliable.", "cross_sections": "Missed badly. 30 of 44 got a value. The 16 that release under three times their relaxation energy were off by a median factor of 10, and by up to 10⁵. The other 14 were off by a median factor of about 6,000, and by up to 10¹⁰ or more, nearly all too low, as were all 7 at attractive centres.", "barriers": "Missed. The cross-sections' own had a value for only 11, which missed by 0.02 eV on average, or as much as their size. Of the 16 classical barriers on the curves, 8 were under 0.1 eV, and the rest were 0.12 to 2.3 eV. So a high barrier or a small cross-section here doesn't show that the real capture is slow."}, "known_error": "A random sample, of 69 levels of 25 defects, was repeated in HSE06 in a cell about twice as large, at one k-point. In gaps over 2 eV the levels moved by 0.3% of the gap on average, the relaxation energies by 1.5% of their mean and the barriers by 5% of theirs. In narrower gaps those were 1.3%, 7% and 27%, the last mostly in a few cases. Cross-sections typically moved under twofold, but at worst by over 10⁵ (in Ge). By the later, fuller set of those repeats, about one in nine distances between the minima, and one in seven Huang–Rhys factors, moved by 10% or more. Searching 26 crossings in all coordinates changed their barriers by about 20% of their mean, and lowered 5 by over 0.1 eV. In a small cell, VASP's HSE06 repeated 172 sums of the two relaxation energies to 0.3% of their mean in the wider gaps, and to 0.5% in the narrower. In one more it ended in another electronic state, and was 55% higher. A barrier that rests on an extended curve is rough. Searching 61 defects again, with three times the random moves, found a lower state at 7 of their 183 stable charges (4%).", "definitions": "Q is the mass-weighted distance along the straight line from the higher charge's minimum (x = 0) to the lower's (x = 1). A charge's relaxation energy is its energy at the other's structure above its own minimum. Its phonon energy is from the cell's curvature along Q about that minimum, and its Huang–Rhys factor counts the phonons in its relaxation. A barrier on the curves is the least classical energy at which the two states meet, with the carrier at its band's edge. Tunnelling or a crossing off the line can make a real activation energy far lower, and a repulsive centre's field adds to it. Marcus's is (released − λ)²/4λ, for the mean relaxation energy λ, where the two are within twofold. A capture is inverted if it releases more than the final charge's relaxation energy. Light's energies are vertical ones, between the level and that band's edge. They're given where they lie in the gap and both charges keep the carrier on the defect, and don't show that it glows. A width is at half height, for a Gaussian. It takes one vibration along the line for all those in the cell, and so is narrower than they would give wherever soft and stiff ones both take part. A cross-section is for direct capture by many phonons alone, into one final structure, and is the coefficient over √(3kT/m), with the density-of-states mass. It leaves out capture through excited or hydrogen-like states, other vibrations, Auger capture and light, so a real one can be far larger. The carrier is taken to be in its band, though many oxides trap holes by themselves. A host's atom between the sites, with an empty site beside it, has sometimes just swung aside by about 1 Å, with its bonds whole. A small v is a vacancy.", "notes_with_values_in_HSE06_unless_they_name_another_method": ["Some of these results are doubtful; see the notes after them."], "band_gap_eV": {"HSE06": 8.11, "DD-r²SCAN": 10.15, "HISS": 9.45, "r²SCAN": 7.15}, "level_above_valence_band_eV": {"HSE06": 3.32, "DD-r²SCAN": 4.18, "HISS": 3.83, "r²SCAN": 2.41}, "distance_between_the_minima_u½Å": {"HSE06": 3.85, "DD-r²SCAN": 3.84, "HISS": 3.9, "r²SCAN": 3.65}, "longest_move_of_an_atom_Å": {"HSE06": 0.59, "DD-r²SCAN": 0.59, "HISS": 0.6, "r²SCAN": 0.55}, "part_of_each_relaxation_energy_from_ions_beyond_the_cell_eV": 0.39, "states": [{"charge": 0, "net_spin_μB": 1, "structure_in_HSE06": "One C lies 0.73 Å from a 4-fold site of O, with 1 O at 1.59 Å, 3 Al at 1.93 to 2.17 Å and 1 Ca at 2.68 Å. One Ca lies on a 6-fold site of Al, with 5 O at 2.07 to 2.26 Å and 1 C at 2.68 Å. Those two atoms are 2.68 Å apart.", "relaxation_energy_eV": {"HSE06": 1.55, "DD-r²SCAN": 1.57, "HISS": 1.65, "r²SCAN": 1.25}, "phonon_energy_meV": {"HSE06": 60, "DD-r²SCAN": 60, "HISS": 64, "r²SCAN": 49}, "Huang_Rhys_factor": {"HSE06": 23.0, "DD-r²SCAN": 23.0, "HISS": 23.0, "r²SCAN": 21.0}}, {"charge": -1, "net_spin_μB": 2, "structure_in_HSE06": "One C lies on a 4-fold site of O, with 3 Al at 1.91 to 2.08 Å and 1 Ca at 2.34 Å. One Ca lies on a 6-fold site of Al, with 5 O at 2.07 to 2.34 Å and 1 C at 2.34 Å. Those two atoms are 2.34 Å apart.", "relaxation_energy_eV": {"HSE06": 4.93, "DD-r²SCAN": 5.27, "HISS": 5.46, "r²SCAN": 4.51}, "phonon_energy_meV": {"HSE06": 51, "DD-r²SCAN": 52, "HISS": 53, "r²SCAN": 51}, "Huang_Rhys_factor": {"HSE06": 93.0, "DD-r²SCAN": 97.0, "HISS": 100.0, "r²SCAN": 85.0}}], "electron_capture": {"reaction": "C_O–Ca_Al(0) + e⁻ → C_O–Ca_Al(-1)", "centre": "neutral", "energy_released_eV": {"HSE06": 4.79, "DD-r²SCAN": 5.97, "HISS": 5.61, "r²SCAN": 4.74}, "barrier_rests_on_an_extended_curve_in": "DD-r²SCAN and r²SCAN", "barrier_on_the_curves_eV": {"HSE06": 0.0, "DD-r²SCAN": 0.03, "HISS": 0.0, "r²SCAN": 0.0}, "emitted_light_eV": {"DD-r²SCAN": 0.7, "HISS": 0.15, "r²SCAN": 0.23}, "absorbed_light_that_frees_the_carrier_eV": {"HSE06": 6.34, "DD-r²SCAN": 7.54, "HISS": 7.27, "r²SCAN": 5.99}, "direct_multiphonon_cross_section_at_300_K_cm²": {"HSE06": 1.7e-15, "DD-r²SCAN": 7.3e-16, "HISS": 1.7e-15, "r²SCAN": 1.3e-15}, "its_range_among_the_hybrids_in_decades": 0.4, "in_HSE06": {"coupling_eV_per_u½Å": 0.014, "coupling_taken_at": "C_O–Ca_Al(-1)", "Sommerfeld_factor_at_300_K": 1.0, "coefficient_at_300_K_cm³_per_s": 3.3e-08, "cross_section_cm²": {"150 K": 2.7e-15, "450 K": 1.3e-15}, "its_activation_energy_near_300_K_eV": -0.02}}, "hole_capture": {"reaction": "C_O–Ca_Al(-1) + h⁺ → C_O–Ca_Al(0)", "centre": "attractive", "energy_released_eV": {"HSE06": 3.32, "DD-r²SCAN": 4.18, "HISS": 3.83, "r²SCAN": 2.41}, "barrier_on_the_curves_eV": {"HSE06": "not found, as the level stops moving", "DD-r²SCAN": "not found, as the level stops moving", "HISS": "not found, as the level stops moving", "r²SCAN": "not found, as the level stops moving"}, "emitted_light_eV": {"HSE06": 1.77, "DD-r²SCAN": 2.61, "HISS": 2.18, "r²SCAN": 1.16}, "absorbed_light_that_frees_the_carrier_eV": {"DD-r²SCAN": 9.45, "HISS": 9.29, "r²SCAN": 6.92}, "no_cross_section": "The curves give none."}, "agreement_between_methods": {"the_level_lies": {"in the gap's lower half": "HSE06, DD-r²SCAN, HISS and r²SCAN"}, "the_electron's_capture_is": {"not inverted": "HSE06", "inverted": "DD-r²SCAN, HISS and r²SCAN"}, "the_hole's_capture_is": {"inverted": "HSE06, DD-r²SCAN, HISS and r²SCAN"}, "range_of_λ_among_the_hybrids_as_percent_of_its_mean": 9}, "atoms_in_HSE06": {"orbital_that_takes_the_carrier": "By Löwdin's projections at x = 0.4 and one k-point, which can make like atoms differ, it has 65% on C1 (mostly p) and 19% on O1 (mostly p), and 0% on the half of the atoms that is furthest from the defect.", "bonds_and_near_distances_that_change_most_Å_from_0_to_-1": ["O1–C1 1.589 → 2.631", "Al5–O1 2.498 → 1.960", "C1–Ca1 2.682 → 2.337", "Al4–O1 1.973 → 1.851", "Al6–O7 2.062 → 1.955", "Al3–C1 2.172 → 2.084"], "columns": "atom | place at x = 0, in Å from the defect's middle | move to x = 1, in Å | moments at x = 0 and 1, in μB | Bader charges likewise", "nearest_atoms": ["C1 | -0.36 -0.84 0.98 | 0.04 0.32 -0.42 | 0.58 1.22 | -1.10 -1.61", "Ca1 | 0.36 0.84 -0.98 | 0.06 0.07 -0.15 | 0.01 0.11 | 1.53 1.51", "O1 | -0.95 -1.63 2.23 | -0.35 -0.07 0.47 | 0.05 0.05 | -1.43 -1.72", "Al1 | -2.18 -0.32 1.34 | 0.11 -0.07 0.06 | 0.07 0.11 | 2.55 2.55", "Al2 | 0.48 -2.01 -0.39 | 0.01 0.07 -0.06 | 0.03 0.07 | 2.55 2.55", "O2 | 1.27 -0.85 -1.74 | 0.02 0.00 -0.07 | 0.00 0.00 | -1.68 -1.68", "O3 | -1.56 1.07 -1.73 | 0.00 -0.01 -0.01 | 0.00 0.01 | -1.68 -1.68", "O4 | 1.43 2.50 -1.73 | 0.05 0.08 -0.01 | 0.00 0.01 | -1.67 -1.68", "Al3 | 0.36 1.00 1.86 | -0.01 0.00 -0.07 | 0.06 0.11 | 2.56 2.57", "O5 | 1.89 0.97 0.61 | 0.02 0.03 -0.04 | 0.02 0.05 | -1.68 -1.67", "O6 | -0.45 2.23 0.62 | 0.03 0.04 -0.04 | 0.00 0.02 | -1.69 -1.69", "Al4 | -1.97 -3.23 1.68 | -0.01 0.06 0.11 | 0.01 0.01 | 2.58 2.59", "Al5 | -2.01 -0.30 4.05 | 0.02 -0.12 -0.06 | 0.00 0.00 | 2.58 2.59", "O7 | -2.85 -1.78 4.74 | -0.07 -0.02 0.08 | 0.00 0.00 | -1.72 -1.73", "Al6 | -4.38 -1.79 6.12 | 0.01 -0.01 0.00 | 0.00 0.00 | 2.59 2.59"]}, "curves_in_HSE06": {"columns": "x | Q in u½Å | the cell's energy in eV above its own minimum, of C_O–Ca_Al(0) | of C_O–Ca_Al(-1). Brackets mark a point that the curve leaves out, as one charge's electrons are changing their state there or before it, and a dash one that wasn't obtained.", "points": ["-0.42 | -1.61 | 2.693 | –", "-0.34 | -1.32 | 1.456 | –", "-0.25 | -0.96 | 0.605 | –", "-0.23 | -0.88 | 0.475 | (5.652)", "0.00 | 0.00 | 0.000 | 4.533", "0.20 | 0.77 | 0.136 | 2.915", "0.40 | 1.54 | 0.370 | 1.602", "0.60 | 2.31 | 0.600 | 0.707", "0.80 | 3.08 | 0.839 | 0.178", "1.00 | 3.85 | 1.156 | 0.000", "1.18 | 4.53 | 1.579 | 0.149", "1.36 | 5.21 | 2.215 | 0.614", "1.53 | 5.89 | 3.116 | 1.418", "1.70 | 6.56 | (4.361) | 2.621"]}, "repeats": {"HSE06_in_80_sites_at_one_k_point": {"level_above_valence_band_eV": 3.28, "distance_u½Å": 3.87, "relaxation_energies_eV": [1.49, 5.01], "barriers_eV": {"electron": 0.0, "hole": "not found, as the level stops moving"}, "sum_of_that_cell's_own_two_relaxation_energies_at_those_structures_eV": {"HSE06 in our DFT code": 5.452, "HSE06 in VASP 6.6.1, at 600 eV": 5.437, "the RPA on HSE06's orbitals, in our DFT code, for which one k-point is rough, above all in a narrow gap": 5.611}}, "HSE06_in_380_sites_at_one_k_point": {"level_above_valence_band_eV": 3.34, "distance_u½Å": 3.93, "relaxation_energies_eV": [1.56, 4.89], "barriers_eV": {"electron": 0.0, "hole": "not found, as the level stops moving"}, "cross_sections_at_300_K_cm²": {"electron": 1.6e-15}}}, "host_crystal": {"primitive_cell_Å": ["-4.7596 0.0000 0.0000", "2.3798 -4.1219 0.0000", "-2.3798 1.3740 4.3321"], "supercell_matrix": [[-2, -3, -1], [0, 2, -1], [3, 0, -1]], "nearest_image_Å": 12.7, "means_over_directions_in_r²SCAN": {"optical_permittivity": 3.1, "static_permittivity": 10.1, "mean_longitudinal_optical_phonon_meV": 108}, "masses_of_one_band_and_valley_in_HSE06": {"electron": {"density_of_states": 0.38, "harmonic_mean": 0.38}, "hole": {"density_of_states": 2.1, "harmonic_mean": 0.9}}}, "notes_on_the_results": {"notes_with_values_in_HSE06_unless_they_name_another_method": ["This C_O–Ca_Al(0) lies 0.23 eV above the lowest that was found at that charge, and so is metastable. The level between the two charges' lowest states is at 3.55 eV from the valence band's edge.", "C_O–Ca_Al(0) is never the lowest charge (a negative U), by at least 0.36 eV: +1 and -1 are equal at 3.91 eV from the valence band's edge.", "At the other charge's structure C_O–Ca_Al(-1) has a lower electronic state than the one whose values are given: by 2.73 eV in HSE06 (net spin 0 μB), 2.98 eV in HISS (net spin 0 μB) and 2.21 eV in r²SCAN (net spin 0 μB).", "In HSE06, DD-r²SCAN, HISS and r²SCAN the level stops moving along the line before it reaches the valence band. An excited state, which an extended curve may follow, or other motions could still take it there, so this doesn't show that holes are captured slowly."]}, "run_times": ["HSE06 relaxation and search for lower electronic states in our DFT code, 4 runs (190 atoms): 21 to 48 s each on one H100.", "HSE06 in our DFT code: both charges' relaxations, the points of both curves, and the searches for lower electronic states, 3 runs (80 to 380 atoms): 103 to 646 s each on one H100.", "HSE06 relaxation of the perfect supercell, and band edges in the primitive cell, in our DFT code, 3 runs (80 to 380 atoms): 9 to 22 s each on one H200.", "HSE06 electron–phonon couplings with the band edges in our DFT code, 2 runs (190 to 380 atoms): 135 to 496 s each on one H100.", "DD-r²SCAN in our DFT code: both charges' relaxations, the points of both curves, and the searches for lower electronic states (190 atoms): 351 s on one H100.", "DD-r²SCAN relaxation of the perfect supercell, and band edges in the primitive cell, in our DFT code (190 atoms): 14 s on one H200.", "HISS in our DFT code: both charges' relaxations, the points of both curves, and the searches for lower electronic states (190 atoms): 325 s on one H100.", "HISS relaxation of the perfect supercell, and band edges in the primitive cell, in our DFT code (190 atoms): 28 s on one H200.", "r²SCAN in our DFT code: both charges' relaxations, the points of both curves, and the searches for lower electronic states (190 atoms): 1,128 s on 32 vCPUs (AMD EPYC 9755).", "r²SCAN relaxation of the perfect supercell, and band edges in the primitive cell, in our DFT code (190 atoms): 12 s on 32 vCPUs (AMD EPYC).", "two points in the RPA on HSE06's orbitals in our DFT code, in the small cell, 2 runs (80 atoms): 118 to 127 s each on one H100."]}